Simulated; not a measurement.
{"formula": "Mn(HSO4)2", "space_group": "P2_1/c", "property": "lattice thermal conductivity", "of": {"temperature_K": 600}, "method": {"name": "the phonons' Boltzmann equation with three-phonon, four-phonon and isotope scattering but none by spins, and wave-like tunnelling between branches, on forces from r²SCAN+U", "program": "The DFT code, phono3py 4.13 and FourPhonon 1.3, with our own scripts for the force constants", "known_error": "In our tests near 300 K, some in PBEsol, crystals that were too anharmonic for this method or had imaginary modes came out at 0.3 to 4 times the measured value."}, "notes": ["The crystal is taken as perfectly ordered, and any mixing of its elements on one kind of site, as in a solid solution, would usually lower the conductivity, and greatly if their masses differ widely.", "The forces are those of the antiferromagnetic state that was calculated, at 0 K. Heat that the spins carry is left out, and so is their scattering of phonons. That scattering would lower the lattice's part, above all where the spins are disordered. In our test at 300 K, MnF₂, MnO and MnTe, and NiO and Fe₂O₃ with a U, came out at 0.7 to 1.4 times their measured conductivities, but Cr₂O₃ at 3.4 times.", "An element's sites are numbered in the order in which the structure lists them.", "Wavevectors q are in the reciprocal axes of the conventional cell.", "The remaining notes are on the crystal's structure and ground state.", "In our tests on oxides of divalent Mn or Ni, the gap in r²SCAN with a U was mostly too narrow, by up to 1.8 eV.", "r²SCAN+U can choose the wrong magnetic order, or give one to a crystal that really has none."], "caution": "Some of these results are doubtful; see the notes after them.", "values": {"conductivity_W_per_m_K": null}, "structure": {"cell": {"a": 5.043, "b": 8.433, "c": 8.273, "beta": 116.54}, "sites": [["Mn", "2a", 0, 0, 0], ["H", "4e", 0.4341, 0.0166, 0.6514], ["S", "4e", 0.3367, 0.6788, 0.2751], ["O", "4e", 0.0841, 0.6254, 0.3008], ["O", "4e", 0.3055, 0.6549, 0.7171], ["O", "4e", 0.3342, 0.5871, 0.1104], ["O", "4e", 0.38, 0.1507, 0.0682]], "relaxed_in": "r²SCAN+U (U = 1.7 eV on Mn)", "starting_structure": "a calculated one from the Materials Project"}, "ground_state": {"method": "r²SCAN+U", "program": "dft", "energy_above_hull_meV_per_atom": 0, "magnetic_order": "antiferromagnetic"}, "notes_on_the_results": {"notes": ["The conductivity isn't settled, since the calculation gives its phonons a mean width of 51.4% of their frequencies, counting none as over 100%, which is too wide for the method, whose limit is 8%. That width may be the method's error, since the crystal has stiff bonds, with phonons up to 3355 cm⁻¹, and where such bonds swing, as in a molecular ion, this method can overstate four-phonon scattering. Without four-phonon scattering, whose calculated rates are unsure once they are so high, the mean width would be 6.2%. The fitted force constants give no imaginary phonon.", "The solution itself came to 1.76 W/(m K), as a mean over directions. That and the figures below may be far off, and count as no values. In our tests, crystals that were too anharmonic mostly came out at 0.4 to 0.9 times their measured conductivities, but CuI at 4 times. The force constants were fitted to the forces in 70 randomly displaced supercells, with Born charges found by perturbation theory with PBEsol+U, on the crystal as relaxed in that, with a U of 3.9 eV on Mn.", "By direction, the solution came to 1.62 W/(m K) along a, 2.37 along b and 1.24 along c, and its principal values are 1.24, 1.68 and 2.37. The lowest lies 4° from c.", "The heat capacity is 2.71 MJ/(m³ K). In displacements as large as classical thermal motion's, the cubic forces are 21% of the harmonic ones. The strongest bonds set that figure, which says little of a loosely held atom. Over all the modes, most of which carry little heat, the phonons' widths are on average 51.4% of their frequencies, and would be 6.2% without four-phonon scattering. Four-phonon collisions make 70% of the scattering of those that carry the heat.", "Half of the heat is carried by phonons below 54 cm⁻¹, and nine tenths below 272, in a spectrum that reaches 3355 and whose widest gap runs from 1351 to 3259. Half is carried by free paths of over 0.48 nm, in modes that hold 1.2% of the heat capacity. Half is carried by phonons that are faster than 1.9 km/s, and half by those that live longer than 0.26 ps. These medians follow whichever modes still carry the heat, so more scattering can raise them.", "By frequency, in steps of 200 cm⁻¹ from zero, the shares of the heat are 78, 15, 1, 0, 1 and 2%, with 3% above 1200. By branch, counted from the lowest at each wavevector, the first 6 carry 25, 23, 7, 4, 2 and 0%, and the other 72 together 39%.", "These are the 8 modes with the largest shares of the heat on this mesh of 225 wavevectors, each with its number of equivalent wavevectors, its frequency, speed and lifetime, and their joint share: branch 2 at q = (1/9, 0, 0), ×2, 24 cm⁻¹, 2.9 km/s, 2.4 ps, 3.8%; branch 1 at q = (1/9, 0, 0), ×2, 20 cm⁻¹, 2.3 km/s, 3.9 ps, 3.6%; branch 1 at q = (0, 1/5, 0), ×2, 22 cm⁻¹, 2.5 km/s, 2.9 ps, 3.5%; branch 1 at q = (1/9, 1/5, −1/5), ×4, 29 cm⁻¹, 2.4 km/s, 1.5 ps, 2.8%; branch 2 at q = (0, 1/5, 0), ×2, 23 cm⁻¹, 2.8 km/s, 1.7 ps, 2.5%; branch 2 at q = (1/9, 0, −1/5), ×2, 26 cm⁻¹, 2.7 km/s, 1.5 ps, 2.2%; branch 1 at q = (1/9, 1/5, 0), ×4, 26 cm⁻¹, 1.8 km/s, 1.8 ps, 1.9%; branch 1 at q = (0, 1/5, 1/5), ×4, 25 cm⁻¹, 2.0 km/s, 1.4 ps, 1.9%. The modes nearest Γ also stand for the longer waves that the mesh misses, so their shares, and those of the lowest frequencies, depend on the mesh. The four-phonon rates are sampled at random, so the lifetime and share of a mode that is scattered mostly that way can be far off.", "It would be 29% higher without four-phonon scattering, the same with one isotope of each element, and the same by relaxation times, which treat every collision as resisting the flow. Tunnelling between modes gives 94% of it, or 1.7 W/(m K), which is left out of the shares of the heat above. In grains of 100 nm, whose walls scatter every phonon, it is 1.76 W/(m K), or 100% as much. That includes 1.7 W/(m K) of tunnelling, which was calculated again with the walls' scattering added to the modes' widths. Of the heat in those grains, tunnelling aside, half is carried below 55 cm⁻¹ and nine tenths below 273, and the lowest three branches carry 53%. With tunnelling, the conductivity within such a grain is 1.61 W/(m K) along a, 2.37 along b and 1.24 along c. Tunnelling isn't calculated again for the mean values without four-phonon scattering and with one isotope of each element, but is held at 1.7 W/(m K).", "By the fitted force constants, the lowest optical mode at Γ is 50 cm⁻¹, with 72% of its kinetic energy on O (32% on O3 and 27% on O1), 17% on S and 11% on Mn; and the lowest mode of the waves that double the cell, at q = (0, 1/2, 0), is 42 cm⁻¹, moving the atoms mostly along a, with 62% of its kinetic energy on O (23% on O3 and 22% on O1), 22% on S and 15% on Mn. A mode can be low because its atoms are heavy, so these shares needn't show which atom is held most loosely.", "At 600 K its phonons are strongly damped. Heat then also shifts their frequencies, which is left out, and can change the value by a third or more. The widths and the four-phonon share may be too high, and the conductivity too low, since the crystal has stiff bonds, with phonons up to 3355 cm⁻¹, and where such bonds swing, as in a molecular ion, this method can overstate four-phonon scattering. Hydrogen's zero-point motion is large, and its effect on the force constants is left out. In our test, r²SCAN gave LiH 1.5 times its measured conductivity, and NaH 3 times a pressed pellet's.", "A separate calculation of its harmonic spectrum, by frozen waves, found no imaginary mode at its own wavevectors."]}, "run_times": {"this_property": ["Drawing of randomly displaced supercells: 2 s on 4 vCPUs (AMD EPYC).", "r²SCAN+U single point, 74 runs (spin-polarised): from 12 s (78 atoms, 4 k-points) to 53 s (130 atoms, 6 k-points) on 16 vCPUs (AMD EPYC), summing to 27 min.", "PBEsol+U single point, 2 runs (26 atoms, spin-polarised): 8 s (36 k-points) and 23 s (144 k-points) on 16 vCPUs (AMD EPYC).", "PBEsol+U relaxation (26 atoms, 36 k-points, spin-polarised, 9 steps): 19 s on 16 vCPUs (AMD EPYC).", "PBEsol+U single point with band energies, 2 runs (26 atoms, 144 k-points, spin-polarised): 23 s (bands at 36 k-points) and 36 s (bands at 134 k-points) on 16 vCPUs (AMD EPYC).", "PBEsol+U DFPT permittivity and Born charges with their ground state (26 atoms, 36 k-points, further k-points of its own for the field's response, spin-polarised): 54 s on 16 vCPUs (AMD EPYC).", "phono3py and FourPhonon, phonon Boltzmann transport with three-phonon scattering and randomly sampled four-phonon processes, after a fit of force constants to given forces (26 atoms, 225 three-phonon q-points): 5.9 min on 16 vCPUs (AMD EPYC).", "Together these used 9.6 vCPU-hours."]}}